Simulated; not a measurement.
{"formula": "CaSeF6", "space_group": "R-3", "property": "band gap", "method": {"name": "HSE06, without phonons or spin–orbit coupling, but for the values that name the coupling", "program": "dft", "known_error": "In our tests on ten ionic halides to which it gave 4 to 6 eV, HSE06 was 1.1 to 2.6 eV narrower than the measured band gap."}, "notes": ["The change that spin–orbit coupling makes to the gap is from HSE06 made self-consistent with it.", "Coordinates of k are in the reciprocal axes of the conventional cell."], "values": {"band_gap_eV": 5.98, "gap_type": "indirect", "valence_top_at": "zone-boundary point k = (0, 0, 1.5)", "conduction_bottom_at": "zone-boundary point k = (0.5, 0, 0.5)", "least_direct_gap_eV": 6.02, "least_direct_gap_at": "zone-boundary point k = (0.5, 0, 0.5)", "band_gap_with_spin_orbit_eV": 5.85, "least_direct_gap_with_spin_orbit_eV": 5.9}, "structure": {"cell": {"a": 5.38, "c": 14.779}, "sites": [["Ca", "3a", 0, 0, 0], ["Se", "3b", 0, 0, 0.5], ["F", "18f", 0.03, 0.385, 0.2432]], "relaxed_in": "r²SCAN", "starting_structure": "a calculated one, made by putting other elements into a structure from the Materials Project or the Crystallography Open Database and relaxing it with the learned potential PET-OMat"}, "ground_state": {"method": "r²SCAN", "program": "dft", "energy_above_hull_meV_per_atom": 114, "band_gap_eV": 4.96, "magnetic_order": "none"}, "run_times": {"this_property": ["HSE06 single point with band energies (8 atoms, 50 k-points, bands at 4 k-points): 9 s on 16 vCPUs (Intel Xeon).", "r²SCAN+SOC single point with band energies (8 atoms, 4×4×4 k-mesh, with a search for the band edges over many further k-points): 7 s on 16 vCPUs (AMD EPYC).", "HSE06+SOC single point with band energies (8 atoms, 50 k-points, bands at 1 k-point): 42 s on 16 vCPUs (AMD EPYC).", "Together these used 15 vCPU-minutes."]}}